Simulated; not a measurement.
{"material": "A free film of polar orthorhombic (Pca2₁) HfO2 with (001) faces, 6 layers of cations thick, in a 1×2 cell, at its crystal's own lattice, with 2 × (OH⁻ added on the polarisation's positive face and H⁺ added on its negative one) in the cell, doped with 1 × (2 Lu for Hf and 1 O vacancy) in the cell", "series": ["A free film of polar orthorhombic (Pca2₁) HfO2 with (001) faces, 6 layers of cations thick, in a 1×2 cell, at its crystal's own lattice, with 2 × (OH⁻ added on the polarisation's positive face and H⁺ added on its negative one) in the cell, doped with 1 × (a dopant's neutral group) in the cell. What changes is the dopant.", "A free film of HfO2, 6 layers of cations thick, with 4 in each, at its crystal's own lattice, doped with 1 × (2 Lu for Hf and 1 O vacancy) in the cell. What changes is the phase and its face.", "A free film of a compound in the phase polar orthorhombic (Pca2₁) with (001) faces, 6 layers of cations thick, in a 1×2 cell, at its crystal's own lattice, with 2 × (OH⁻ added on the polarisation's positive face and H⁺ added on its negative one) in the cell, doped with 1 × (2 Lu for the host's cation and 1 O vacancy) in the cell. What changes is the compound."], "method": "Plane-wave PAW DFT in VASP 6.6.1, with static nuclei and a 600 eV cutoff, on a neutral periodic film of Hf22Lu2O49H4 with 14 Å of vacuum and a dipole correction. It was cut from the crystal's r²SCAN+rVV10 structure (indexed on a cell of 5.225, 5.015 and 5.038 Å at 90.0°, 90.0° and 90.0°), with a face of 5.015 × 10.449 Å at 90.0°. The 4f shell of Lu is held in the core. Energies are on a 2×1 k-mesh that is shifted off Γ. Levels are on a 2×1 one with Γ, which can miss a band's edge, and so are HSE06's energies, as differences from r²SCAN+rVV10's. One-shot HSE06 is HSE06's energy and levels on r²SCAN+rVV10's orbitals, without self-consistency. There is no vibrational energy, substrate or electrode. The cell has 24 cation sites, 4 in each layer, so the dopants aren't dilute. At each depth the learned potential PET-MAD, with an electrostatic term of ours, searched their sites and surroundings, from the undoped film's r²SCAN+rVV10 structure. The dopants stay in the named layers of cations, or for an anion beside them, and anything that only balances their charge may lie about a layer further. The middle is only 2 layers under a face's, so it isn't the bulk. It is both central layers, which dopants may share, so the sign of the vacuum's step there can depend on which the search took. The faces' water and hydroxyls start as in the undoped film. Their protons may move, and their O may be replaced or taken, but they weren't otherwise searched again. A vacancy is the undoped film's site that ends empty, so one at an adsorbed water's or hydroxyl's place means that this has filled the vacancy in the lattice. r²SCAN+rVV10 relaxed the lowest few, with every atom free and steps from PET-MAD, and the other functionals' values are single points on the lowest that keeps the phase, or failing that the lowest. For the solution energy the undoped film takes up 2 cations of bixbyite Lu2O3 and gives off 2 cations of monoclinic HfO2. By our own mark, a doped film keeps its phase if the bonds of the half of its cations that lie furthest from the dopants are, as vectors, within 0.16 Å of the undoped film's on average.", "known_errors": ["r²SCAN+rVV10's segregation energies, against 4 estimated from annealed surfaces (Y in ZrO2 and Al2O3, Ca in MgO and Mg in Al2O3): 143% off on average (our mark is 50%), and 3 are too large in size; 4 of 4 have the right sign. This missed our marks. Their trends across dopants, and the solution energies, are unchecked.", "The crystals' ionisation energies in HSE06, one-shot or self-consistent, against 9 from photoemission on oxides and GaN: 7% off on average (our mark is 10%), and 3 are too large in size; the changes between them are 71% off (mark 50%), and 24 of 27 go the right way. This missed our marks.", "A search with twice the effort, from another seed, found a lower form, by over 0.05 eV a cell, in 3 of 35 of the dopants' depths that keep their phase. The largest gain was 1.05 eV a cell, or 70% of their mean solution energy.", "With hydrogen on the faces, the levels depend on which of several nearly tied arrangements is lowest. In 33 of our first 94 watered films with several forms, those within 0.1 eV of each other differed by over 0.5 eV in the vacuum's step, and by up to 1.9 eV, or 30% of an ionisation energy.", "In PBEsol, Quantum ESPRESSO's energies for each area differ from VASP's by 1.1% on average, in 82 of our bare films.", "On average over the 348 of our bare HfO2 films that had both, one-shot HSE06 differs from self-consistent HSE06 by 0.3% in the energy for each area, +0.05 eV (+0.6%) in the ionisation energy and +0.13 eV (+2.5%) in the gap.", "Another code, our DFT code, with its own PAW files, puts the polar, antipolar and tetragonal crystals' r²SCAN+rVV10 energies over the monoclinic's within 2.1 meV per cation of VASP's, and within 3.5%.", "A dopant's own empty level may be further off. One-shot gaps are wider than self-consistent ones by 10% in TiO2, 32% in CeO2, and within 5% of them in our other compounds that had both.", "A doped film often has several nearly tied forms, and which is lowest can change the vacuum's step by 1 eV, or as much as its whole size."], "doubts": ["Some of these results are doubtful; see the notes after them."], "thickness_at_the_crystal's_density_nm": 1.51, "the_polarisation's_positive_face": "bottom", "segregation_energy_eV_per_Lu": {"about": "The film's energy with the dopants there, over that with them in its middle.", "in the top layer": {"r²SCAN+rVV10": -0.206, "r²SCAN": -0.138, "PBEsol": -0.127, "LDA": -0.209, "one-shot HSE06": -0.112, "methods_agree_on_the_sign": "yes"}, "in the bottom layer": {"r²SCAN+rVV10": 0.023, "r²SCAN": 0.079, "PBEsol": 0.104, "LDA": 0.07, "one-shot HSE06": 0.112, "methods_agree_on_the_sign": "too close to tell"}}, "about_the_edges": "Against the vacuum beside each face. The film's own edges are its last filled and first empty levels, wherever in the film they lie.", "the_undoped_film's_own_edges_eV": {"r²SCAN+rVV10": {"top": {"ionisation_energy": 5.83, "electron_affinity": 1.64}, "bottom": {"ionisation_energy": 6.91, "electron_affinity": 2.72}, "gap": 4.19}, "one-shot HSE06": {"top": {"ionisation_energy": 6.58, "electron_affinity": 1.32}, "bottom": {"ionisation_energy": 7.66, "electron_affinity": 2.4}, "gap": 5.26}}, "about_the_sites": "Coordinations are Hoppe's effective ones, with their weighted bond lengths, and charges are Bader's. A vacancy's place is the undoped film's O site that is left over when the others are paired with the doped film's anions. Those often move so that two or more sites share the vacancy, and another of them, a few Å away, could then as well have been given.", "with_the_dopants": {"in the top layer": {"search": "PET-MAD relaxed 1237 starts, of which 0 left the phase, and r²SCAN+rVV10 relaxed 4. Of PET-MAD's starts, 22 came from the forms that like dopants or hosts take. The others ended +0.05, +0.10 and +0.26 eV from this one.", "r²SCAN+rVV10_change_in_the_bonds_far_from_them_A": 0.01, "that_change_in_each_layer_from_the_top_A": [0.79, 0.24, 0.06, 0.02, 0.01, 0.0], "solution_energy_eV_per_Lu": {"r²SCAN+rVV10": -0.298, "r²SCAN": -0.273, "PBEsol": -0.281, "LDA": -0.34, "one-shot HSE06": -0.284, "methods_agree_on_the_sign": "yes"}, "change_from_the_undoped_film_in_the_top's_vacuum_over_the_bottom's_eV": {"r²SCAN+rVV10": 0.94, "r²SCAN": 0.94, "PBEsol": 0.91, "LDA": 0.93}, "the_film's_own_edges_eV": {"r²SCAN+rVV10": {"top": {"ionisation_energy": 6.57, "electron_affinity": 2.23}, "bottom": {"ionisation_energy": 6.71, "electron_affinity": 2.37}, "gap": 4.34}, "one-shot HSE06": {"top": {"ionisation_energy": 7.34, "electron_affinity": 1.85}, "bottom": {"ionisation_energy": 7.48, "electron_affinity": 1.99}, "gap": 5.49}}, "r²SCAN+rVV10_sites": [{"what": "Lu", "depth_under_the_top_layer_A": -0.08, "coordination": 4.9, "bond_A": 2.158, "bader_charge_e": 2.1}, {"what": "Lu", "depth_under_the_top_layer_A": -0.05, "distances_to_those_before_A": [3.38], "coordination": 5.9, "bond_A": 2.209, "bader_charge_e": 2.14}, {"what": "O vacancy", "depth_under_the_top_layer_A": -1.19, "distances_to_those_before_A": [2.11, 4.26]}]}, "in the middle": {"search": "PET-MAD relaxed 1230 starts, of which 339 left the phase, and r²SCAN+rVV10 relaxed 4. Of PET-MAD's starts, 15 came from the forms that like dopants or hosts take. The others ended +0.00, +0.00 and +0.02 (out of the phase) eV from this one.", "r²SCAN+rVV10_change_in_the_bonds_far_from_them_A": 0.14, "that_change_in_each_layer_from_the_top_A": [0.49, 0.51, 0.31, 0.17, 0.05, 0.02], "solution_energy_eV_per_Lu": {"r²SCAN+rVV10": -0.092, "r²SCAN": -0.136, "PBEsol": -0.155, "LDA": -0.131, "one-shot HSE06": -0.172, "methods_agree_on_the_sign": "yes"}, "change_from_the_undoped_film_in_the_top's_vacuum_over_the_bottom's_eV": {"r²SCAN+rVV10": 1.48, "r²SCAN": 1.49, "PBEsol": 1.39, "LDA": 1.4}, "the_film's_own_edges_eV": {"r²SCAN+rVV10": {"top": {"ionisation_energy": 7.09, "electron_affinity": 2.77}, "bottom": {"ionisation_energy": 6.68, "electron_affinity": 2.36}, "gap": 4.32}, "one-shot HSE06": {"top": {"ionisation_energy": 7.85, "electron_affinity": 2.39}, "bottom": {"ionisation_energy": 7.44, "electron_affinity": 1.98}, "gap": 5.45}}, "r²SCAN+rVV10_sites": [{"what": "Lu", "depth_under_the_top_layer_A": 5.05, "coordination": 5.9, "bond_A": 2.192, "bader_charge_e": 2.11}, {"what": "Lu", "depth_under_the_top_layer_A": 5.05, "distances_to_those_before_A": [3.36], "coordination": 5.7, "bond_A": 2.188, "bader_charge_e": 2.11}, {"what": "O vacancy", "depth_under_the_top_layer_A": 3.4, "distances_to_those_before_A": [3.2, 2.0]}]}, "in the bottom layer": {"search": "PET-MAD relaxed 1301 starts, of which 0 left the phase, and r²SCAN+rVV10 relaxed 5. Of PET-MAD's starts, 16 came from the forms that like dopants or hosts take. The others ended +0.00, +0.11, +0.11 and +0.11 eV from this one.", "r²SCAN+rVV10_change_in_the_bonds_far_from_them_A": 0.01, "that_change_in_each_layer_from_the_top_A": [0.01, 0.01, 0.02, 0.05, 0.18, 0.54], "solution_energy_eV_per_Lu": {"r²SCAN+rVV10": -0.069, "r²SCAN": -0.057, "PBEsol": -0.051, "LDA": -0.061, "one-shot HSE06": -0.06, "methods_agree_on_the_sign": "yes"}, "change_from_the_undoped_film_in_the_top's_vacuum_over_the_bottom's_eV": {"r²SCAN+rVV10": 0.1, "r²SCAN": 0.1, "PBEsol": 0.11, "LDA": 0.12}, "the_film's_own_edges_eV": {"r²SCAN+rVV10": {"top": {"ionisation_energy": 5.65, "electron_affinity": 1.65}, "bottom": {"ionisation_energy": 6.64, "electron_affinity": 2.64}, "gap": 4.0}, "one-shot HSE06": {"top": {"ionisation_energy": 6.4, "electron_affinity": 1.33}, "bottom": {"ionisation_energy": 7.38, "electron_affinity": 2.31}, "gap": 5.07}}, "r²SCAN+rVV10_sites": [{"what": "Lu", "depth_under_the_top_layer_A": 12.35, "coordination": 5.5, "bond_A": 2.194, "bader_charge_e": 2.11}, {"what": "Lu", "depth_under_the_top_layer_A": 12.6, "distances_to_those_before_A": [3.39], "coordination": 4.8, "bond_A": 2.162, "bader_charge_e": 2.14}, {"what": "O vacancy", "depth_under_the_top_layer_A": 13.84, "distances_to_those_before_A": [2.49, 4.24]}]}}, "r²SCAN+rVV10_structure_with_the_dopants_in_the_top_layer": {"cell_A": [[5.015, 0.0, 0.0], [0.0, 10.449, 0.0], [0.0, 0.0, 30.5]], "fractional_positions": {"H": "0.5157 0.9220 0.7699; 0.3000 0.5405 0.7440; 0.6863 0.4568 0.2433; 0.3005 0.1848 0.2301", "O": "0.4385 0.6067 0.7434; 0.5582 0.8892 0.7413; 0.4925 0.1558 0.7345; 0.0851 0.4170 0.7133; 0.0604 0.9390 0.6774; 0.9201 0.6789 0.6770; 0.9223 0.1824 0.6738; 0.5266 0.3685 0.6582; 0.5433 0.8724 0.6563; 0.4459 0.6182 0.6541; 0.4548 0.1172 0.6521; 0.0860 0.3175 0.5972; 0.9328 0.5630 0.5942; 0.0731 0.8123 0.5922; 0.9257 0.0665 0.5919; 0.5404 0.8820 0.5735; 0.5557 0.3818 0.5734; 0.4591 0.1319 0.5724; 0.4714 0.6320 0.5720; 0.0921 0.4391 0.5135; 0.9255 0.1877 0.5118; 0.0808 0.9365 0.5102; 0.9346 0.6858 0.5098; 0.5511 0.3696 0.4916; 0.4596 0.1192 0.4907; 0.4675 0.6215 0.4899; 0.5506 0.8698 0.4897; 0.0854 0.3142 0.4329; 0.9220 0.5614 0.4296; 0.9242 0.0626 0.4296; 0.0974 0.8100 0.4290; 0.5422 0.3824 0.4098; 0.4572 0.1292 0.4090; 0.4636 0.6315 0.4063; 0.5606 0.8807 0.4055; 0.8954 0.2025 0.3546; 0.0910 0.9383 0.3519; 0.0799 0.4438 0.3505; 0.9338 0.6891 0.3504; 0.4293 0.1288 0.3282; 0.5323 0.3708 0.3279; 0.5486 0.8766 0.3200; 0.4681 0.6229 0.3196; 0.8670 0.0586 0.2853; 0.0541 0.3082 0.2723; 0.1147 0.8238 0.2676; 0.9248 0.5728 0.2653; 0.5342 0.3976 0.2448; 0.4243 0.1243 0.2430", "Lu": "0.7239 0.5173 0.6999; 0.2835 0.7627 0.6991", "Hf": "0.2671 0.2554 0.6953; 0.6997 0.0220 0.6953; 0.7382 0.7321 0.6175; 0.2563 0.9787 0.6152; 0.7339 0.2327 0.6139; 0.2918 0.4902 0.6110; 0.2738 0.2648 0.5322; 0.7323 0.0164 0.5319; 0.7424 0.5186 0.5313; 0.2766 0.7699 0.5312; 0.2708 0.4859 0.4510; 0.7346 0.2312 0.4499; 0.7461 0.7348 0.4487; 0.2718 0.9825 0.4485; 0.2589 0.2679 0.3707; 0.7199 0.5134 0.3678; 0.2974 0.7711 0.3658; 0.7351 0.0254 0.3645; 0.8027 0.7360 0.2920; 0.2316 0.9966 0.2883; 0.2335 0.4697 0.2873; 0.6988 0.2353 0.2855"}}, "notes_on_the_results": {"doubts": ["With the host's own atoms put back, the film with the dopants in the bottom layer relaxes in PET-MAD to 0.44 eV over the undoped film, so its values probably include a lasting rearrangement of the host or its protons.", "With the dopants in the middle, the bonds of a face's layer change by 0.49 Å, though the film passes our mark, so the values that count from it include that rearrangement."]}, "run_times": ["a crystal's r²SCAN+rVV10 relaxation in VASP, with steps from PET-MAD (12 atoms): 430 s on 8 vCPUs (AMD EPYC).", "a search of the faces with the learned potential PET-MAD, 4 runs (36 to 78 atoms): 380 to 760 s each on 16 vCPUs (AMD EPYC, Intel Xeon).", "a film's r²SCAN+rVV10 relaxation in VASP, with steps from PET-MAD, 20 runs (77 to 78 atoms): 1,001 to 2,444 s each on 16 vCPUs (AMD EPYC, Intel Xeon).", "a search of the dopants' sites with the learned potential PET-MAD, 16 runs (77 atoms): 410 to 889 s each on 32 vCPUs (AMD EPYC, Intel Xeon).", "a search of the dopants' sites with the learned potential PET-MAD, 11 runs (77 atoms): 44 to 162 s each on 8 vCPUs (AMD EPYC, Intel Xeon).", "a film's single points in VASP, in r²SCAN+rVV10, r²SCAN, PBEsol and the LDA, with Bader's charges by critic2, 4 runs (77 to 78 atoms): 1,553 to 2,784 s each on 16 vCPUs (AMD EPYC, Intel Xeon).", "a film's one-shot HSE06 single point in VASP, after one in r²SCAN+rVV10, 4 runs (77 to 78 atoms): 570 to 1,423 s each on 32 vCPUs (AMD EPYC, Intel Xeon).", "a crystal's single points in VASP, in r²SCAN+rVV10, r²SCAN, PBEsol and the LDA, with Bader's charges by critic2 (24 atoms): 327 s on 8 vCPUs (AMD EPYC).", "a crystal's one-shot HSE06 single point in VASP, after one in r²SCAN+rVV10, 2 runs (12 to 24 atoms): 135 to 200 s each on 8 vCPUs (AMD EPYC).", "a crystal's r²SCAN+rVV10 relaxation in VASP, with steps from PET-MAD (40 atoms): 1,282 s on 32 vCPUs (Intel Xeon).", "a crystal's single points in VASP, in r²SCAN+rVV10, r²SCAN, PBEsol and the LDA, with Bader's charges by critic2 (40 atoms): 1,402 s on 32 vCPUs (Intel Xeon).", "a crystal's one-shot HSE06 single point in VASP, after one in r²SCAN+rVV10 (40 atoms): 975 s on 16 vCPUs (AMD EPYC).", "a crystal's r²SCAN+rVV10 relaxation in VASP, with steps from PET-MAD (12 atoms): 473 s on 16 vCPUs (AMD EPYC).", "a crystal's single points in VASP, in r²SCAN+rVV10, r²SCAN, PBEsol and the LDA, with Bader's charges by critic2 (12 atoms): 176 s on 16 vCPUs (AMD EPYC)."]}